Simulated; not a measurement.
{"formula": "Na4CrTi3S8", "space_group": "R3m", "property": "magnetic ground state among collinear orders", "method": {"name": "r²SCAN", "program": "dft", "known_error": "On insulators without a U in our tests, it told rightly whether a magnet has a net moment or is an antiferromagnet in 124 of 135, missed measured ordered moments by 0.4 μB on average, and gave an order to 9 of 22 that really have none. Its competing phases and elements may have used any of our builds. Put on one zero, their energies agreed within 0.13 meV per atom in nine of ten, but about one magnetic run in fifty ended in another state."}, "notes": ["The moments are spins alone, and a site's is that within a sphere whose radius is about 0.4 of its atom's shortest bond."], "caution": "Some of these results are doubtful; see the notes after them.", "values": {"magnetic_order": "ferrimagnetic", "kind_of_order_is_decided_in_this_method": true, "net_moment_μB_per_formula_unit": 0.0, "site_moments_μB": {"Cr": 2.72, "Ti": -0.74}, "list_of_orders": [{"order": "spins opposed in none of the Cr–Ti pairs at 3.61 Å and all at 6.85 Å", "energy_meV_per_magnetic_atom": -0.5}, {"order": "parallel spins", "energy_meV_per_magnetic_atom": 0}, {"order": "spins opposed in none of the Cr–Ti pairs at 3.61 Å and half at 6.85 Å", "energy_meV_per_magnetic_atom": 0.1}, {"order": "spins opposed in all of the Cr–Ti pairs at 3.61 Å and none at 6.85 Å", "energy_meV_per_magnetic_atom": 12.6}, {"order": "the ground state's order (spins opposed in all of the Cr–Ti pairs at 3.61 Å and all at 6.85 Å)", "energy_meV_per_magnetic_atom": 15.6}]}, "structure": {"cell": {"a": 7.156, "c": 19.735}, "sites": [["Na", "3a", 0, 0, 0], ["Na", "9b", 0.1597, 0.8403, 0.3279], ["Cr", "3a", 0, 0, 0.4962], ["Ti", "9b", 0.154, 0.846, 0.8292], ["S", "3a", 0, 0, 0.2275], ["S", "3a", 0, 0, 0.7519], ["S", "9b", 0.1641, 0.8359, 0.5674], ["S", "9b", 0.1698, 0.8302, 0.095]], "relaxed_in": "r²SCAN", "starting_structure": "a calculated one from the Alexandria database"}, "ground_state": {"method": "r²SCAN", "program": "dft", "energy_above_hull_meV_per_atom": 12}, "notes_on_the_results": {"notes": ["By their coarse meshes of k-points, the list's energies can be several meV off.", "The crystal's relaxation began in space group R-3m with 16 atoms in the primitive cell, and didn't keep that symmetry.", "Spins are parallel out to 3.31 Å, and opposed in all of the Cr–Ti pairs at 3.58 Å and in none of the Ti–Ti pairs at 3.85 Å.", "This is the lowest state found from 13 collinear starts. The list's distances and energies, per Cr or Ti atom, are from rougher runs with fewer k-points, on the structure relaxed from parallel spins. With the two compared states relaxed and with the full k-points, this state lies 9.2 meV per Cr or Ti atom below parallel spins. The order that is lowest in the list ends 8.9 meV per Cr or Ti atom above this one. The list leaves out further states, from +14.1 up.", "This order ends lower than in the list, after a relaxation that shifts atoms by up to 0.16 Å.", "This order would keep the crystal's symmetry, but gains by a distortion that changes it, to which another order led.", "Calculated moments can open a gap as narrow as this crystal's in one that is really a metal, as r²SCAN's do in TaSe₂, though a real gap may also be wider."]}}